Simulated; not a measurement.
{"formula": "HfRh5Ga4", "space_group": "P4/mmm", "property": "orbital make-up of the electronic states", "method": {"name": "r²SCAN, with Löwdin's projections of the states", "program": "our DFT code", "known_error": "In our tests on 61 crystals, our DFT code and VASP agreed within 0.05 eV on a centre and 1 point on a share nine times in ten, but another choice of orbitals often changes a share by 10 to 60% of itself, and typically moves a centre by 0.1 eV, or by 0.3 for an early metal's d and 0.7 for a metal's p."}, "notes": ["Our DFT code projects the states on free atoms' orbitals, made orthogonal by Löwdin's method, and our own script averages over energy, so counts and shares are approximate.", "A shell's centre is the mean energy of the middle 80% of its filled states, over all its element's atoms, and its marks are the means around their 10% and 90% points. Its count includes its share of the bonds, so a formally empty shell has one too.", "Energies are from the Fermi level, and states are counted down to −12 eV, or −17 for Hf 5d, Ga 4s and Ga 4p. A shell may have gaps between its marks, so its centre is a mean and needn't be a level. Weight in a distant band can pull a mark far out, and the centre too.", "Densities of states are of both spins, and are converged to about 5%, except beside narrow peaks and in dips. Those at the Fermi level are averaged over about 0.1 eV, so beside a steep edge they take in its tail.", "The rest of the states lies in shells that aren't named, such as most elements' outer s, or in no orbital, as between the atoms. Most metals' empty p shells aren't projected on, so their neighbours' counts and shares take in part of that weight.", "These states are calculated without spin–orbit coupling, which would split Hf 5d."], "structure": {"cell": {"a": 2.987, "c": 15.937}, "sites": [["Hf", "1a", 0, 0, 0], ["Rh", "1d", 0.5, 0.5, 0.5], ["Rh", "2h", 0.5, 0.5, 0.1192], ["Rh", "2h", 0.5, 0.5, 0.3116], ["Ga", "2g", 0, 0, 0.2123], ["Ga", "2g", 0, 0, 0.4047]], "relaxed_in": "r²SCAN", "starting_structure": "a calculated one from the Alexandria database"}, "values": {"filled_shells": {"Hf 5d": {"electrons_per_atom": 2.8, "centre_eV": -2.91, "lower_mark_eV": -5.0, "upper_mark_eV": -0.5}, "Rh 4d": {"electrons_per_atom": 8.4, "centre_eV": -3.11, "lower_mark_eV": -5.4, "upper_mark_eV": -1.5}, "Ga 4s": {"electrons_per_atom": 1.0, "centre_eV": -8.12, "lower_mark_eV": -10.2, "upper_mark_eV": -4.5}, "Ga 4p": {"electrons_per_atom": 2.1, "centre_eV": -4.7, "lower_mark_eV": -8.6, "upper_mark_eV": -1.6}}, "states_at_the_fermi_level_per_eV_per_atom": 0.28, "mean_states_per_eV_per_atom_in_ranges_from_the_fermi_level": {"−1.5 to 0 eV": 0.35, "−0.3 to 0 eV": 0.23, "0 to 0.3 eV": 0.35, "0 to 1.5 eV": 0.51}, "shares_at_the_fermi_level_percent": {"Rh 4d": 53, "Hf 5d": 21, "Ga 4p": 14, "Ga 4s": 6, "the rest": 5}, "states_at_the_fermi_level_per_eV_per_atom_of_its_element": {"Hf 5d": 0.6, "Rh 4d": 0.3, "Ga 4s": 0.043, "Ga 4p": 0.1}}, "ground_state": {"method": "r²SCAN", "program": "our DFT code", "energy_above_hull_meV_per_atom": 51, "magnetic_order": "none"}, "notes_on_the_results": {"notes": ["Within 1.5 eV of the Fermi level the density of states, per eV and atom and averaged over about 0.1 eV, is highest (0.84) at the lower end of that range. Within 1.5 eV of the Fermi level it is lowest (0.21) at −0.25 eV."]}, "run_times": {"this_property": ["Our DFT code, r²SCAN single point with density of states (10 atoms, 432 k-points, 2,420-point k-mesh for the density of states): 18 s on 16 vCPUs (AMD EPYC)."]}}